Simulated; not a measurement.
{"subject": "A step of wet etching: the Ga–As bond of Ga(OH)₂(H₂O)–AsH₂, attacked in water by HF, with 4 further water molecules", "context": "The cluster is a free molecule that stands for one site of GaAs, with no lattice to hold it. A metal starts with at most four neighbours here, fewer than it has in many solids, and so may react far more easily than its film. Its levels include its uptake of water, which is taken to be fast, so they aren't like for like with a nonmetal's. It can take up only the case's own few waters, which it shares with any second metal, so it may still have too few. The etchant is met in dilute HF. Clusters and etchants are crossed systematically, so this needn't be a workable etch, and one step's rate isn't a film's etch rate.", "cluster_smiles": "[OH][Ga:1]([OH])(<-[OH2])[AsH2:2]", "etchant_smiles": "[FH:3]", "numbered_atoms": "1 is the centre, 2 leaves it, and 3 or an atom like it attacks. Protons on N, O, S and halogens are free to move, so the names are of the starting forms.", "total_charge": 0, "method": {"search": "A learned potential (OrbMol-v2), with a correction for the solvent that we fitted to DFT, searched at random for the complexes, intermediates and saddles, with protons passing directly or by way of the other molecules. It kept only paths on which the named etchant breaks the named bond, though a water may bind the centre too, and which leave the cluster's other bonds whole. So an attack by another of the molecules, on another bond or on a capping group may be faster. Most of that search ran on a quicker network that we taught to copy the potential, which then refined the lowest. A second search tried more of the waters on each metal, and other ways of sharing them and their protons, at the minima and saddles of the likelier paths, and a third did so again at those that then seemed to decide the barrier. DFT converged those that seemed clearly lower, and ωB97M-V chose among them. B3LYP-D4 binds each of a metal's ligands about 10 kJ/mol more weakly than ωB97M-V. That, and its liking for H₃O⁺, were then allowed for in choosing those forms, the paths and the side wells. All structures are closed shells, so no path by way of radicals, or of the solid's own electrons and holes, was searched.", "structures_and_vibrations": "B3LYP-D4 in PySCF, in a C-PCM continuum of water with SMD's radii (but at least 2 Å for metals), then converged the lowest candidates, followed each saddle downhill to both its ends by relaxations in short steps, and gave the vibrations, by differences of its forces. Its basis is def2-SVP on H to F, and def2-TZVP on heavier atoms without the main groups' f functions, with diffuse functions on N, chalcogens and halogens. Every structure, vibration and energy here is from DFT or beyond. ", "energies": "Final energies are single points by PySCF, in the def2-TZVPD basis with density fitting, in SMD's continuum of water at 25 °C, with SMD18's radii for Br and I and at least 2 Å for each metal. Elements past Kr have def2's scalar-relativistic core potentials, and there is no other relativity, no spin–orbit coupling and no counterpoise correction. The second continuum is C-PCM, with 1.2 times the van der Waals radii (1.32 Å for H, and at least 2.4 Å for metals) and no surface tensions. The values in a vacuum are on the same structures. There most ions with two or more negative charges don't bind their last electrons, which only the basis holds in. CCSD(T) is a composite estimate of its basis limit in a vacuum, with ωB97M-V's solvation energy added: Hartree–Fock in quadruple zeta, MP2's correlation extrapolated from triple and quadruple zeta (both by PySCF), and Psi4's DLPNO-CCSD(T) less its local MP2 in triple zeta, with its normal cut-offs, but for a tight one on pairs and looser ones on triples. The bases are jun-cc-pV(n+d)Z for H, B to F and Al to Cl, cc-pwCVnZ for the d block, and aug-cc-pwCVnZ less its highest diffuse shell for the heavier p block, with core potentials from Cu on. The d block's outer cores and the heavier p block's d shells are correlated, and other cores are frozen. On 14 small reactions of ours, the local approximation was 0.014 eV (0.6% of their mean size) from canonical CCSD(T) on average, and at most 0.04 eV (3%), and bound every complex a little too weakly.", "charges_and_bond_orders": "Charges, Wiberg's bond orders (both in intrinsic atomic orbitals) and frontier levels are ωB97M-V's in SMD. Atoms are numbered by their lines in that point's own structure, and angles are in degrees.", "free_energies": "A free energy adds to each method's energy the zero-point and thermal terms of a rigid rotor and harmonic oscillator, with Grimme's free-rotor entropy for soft modes, at 1 mol/L. Each state is the lowest arrangement that was found for it, with no symmetry number or entropy of conformers, so values are for one bond. Changes of conformer and of hydrogen bonds, the moves of protons away from an intermediate's centre or within the reactants' and products' complexes, and a metal's uptake of water are all taken to be fast.", "barriers_and_rates": "The barrier is the largest rise in free energy along the path, from the separate reactants, their complex, or any intermediate that is reached before that rise's top. B3LYP-D4, with estimated thermal terms, judges which minima off the path are so reached. But where such a minimum seemed deep enough to raise the barrier, and its way in lay within about 30 kJ/mol of that top, ωB97M-V at 25 °C settles it for all methods. Every method's barrier is along the path that is lowest by ωB97M-V, which needn't be its own lowest. Rates are Eyring's, with no tunnelling or recrossing. The continuum is that of pure water at 25 °C at every temperature, which is a rough stand-in for a hot or concentrated bath, and its own entropy is counted in the energy. Bringing molecules together costs a gas's entropy here, so a barrier from the separate reactants probably grows too fast with temperature, by roughly 15 kJ/mol in 100 K, and these rates give no reliable activation energy."}, "known_errors": "These calculations missed their check against measurements, in every method. On 31 measured rates of molecules in water, ωB97M-V's barriers are 13 kJ/mol (17%) off on average, which is over a hundredfold in rate. It orders 49 of 53 clearly different pairs of molecules' rates rightly, but its differences are about as far off as the measured ones are large. Against 19 etch rates of Si, Ge and their compounds, each taken as one site's barrier, it's 27 kJ/mol (30%) off, and orders only 16 of 21 clear pairs rightly, so it doesn't predict selectivities. Its 22 activation energies are 30 kJ/mol (51%) too low on average. No molecule tested an oxidation, fluoride's attack on Si, or any bond of Si or Ge but Si–O, and nothing tested HfO₂, ZrO₂, a low-k film or any III–V compound but AlN. For metals, ωB97M-V's barriers are 15 kJ/mol (29%) too low on average for eight exchanges on dissolved Al and Ga. Against nine etch rates of metals' oxides they are 44 (54%) too low, and order only 8 of 14 clear pairs rightly. In our own tests, three new searches in place of the one, with an earlier and less thorough way of following them up, moved 102 barriers by 4 kJ/mol (6%) on average, 13 of them by over 10, and by at most 26. Converging and vibrating the structures again in a triple-zeta basis on every atom moved 21 smaller cases' barriers by 1.2 kJ/mol (1.4%) on average, and by at most 4. The forces leave out the grid's response. Adding it, on a finer grid, moved 34 structures' free energies by 0.3 kJ/mol on average (0.4% of a typical barrier), and by at most 3.", "separate_reactants": {"about": "The zero of every level is the cluster alone at 1 mol/L, and the etchant together with its waters at 1 mol/L, each in the continuum. Its metal has taken up no more water there, so the other levels include any that it then binds.", "cluster": {"centre": "Ga2", "centre's_charge": 1.08, "centre's_neighbours": [{"atoms": "Ga2–As5", "group": "AsH₂, which leaves", "length_ang": 2.428, "bond_order": 0.95, "charge": -0.14}, {"atoms": "Ga2–O1", "group": "OH", "length_ang": 1.856, "bond_order": 0.68, "charge": -0.94, "hydrogen_bonds_accepted": 0, "angle_from_the_leaving_atom": 122}, {"atoms": "Ga2–O3", "group": "OH₂", "length_ang": 2.097, "bond_order": 0.33, "charge": -0.68, "hydrogen_bonds_accepted": 0, "angle_from_the_leaving_atom": 106}, {"atoms": "Ga2–O4", "group": "OH", "length_ang": 1.854, "bond_order": 0.68, "charge": -0.94, "hydrogen_bonds_accepted": 0, "angle_from_the_leaving_atom": 123}], "highest_filled_eV": -8.891, "lowest_empty_eV": 0.555}, "etchant_with_its_waters": {"molecules": "HF + 4 H₂O", "highest_filled_eV": -11.544, "imaginary_modes_counted_as_real_per_cm": ["13i"]}}, "mechanism": "binding first: the metal takes a new group, beside its waters or in place of one, and the bond breaks afterwards", "lowest_path_found": [{"point": "the reactants' complex", "molecules": "AsGaH₇O₃⁺ + F⁻ + 4 H₂O", "free_energy_at_25_C_kJ_per_mol": {"ωB97M-V": -7.4, "PBE0-D3(BJ)": -13.1, "r²SCAN-D4": -18.2, "LC-ωPBE-D3(BJ)": -5.4, "ωB97M-V in C-PCM": -9.0}, "energy_without_thermal_terms_by_ωB97M-V_kJ_per_mol": -87.4, "centre": "Ga2", "centre's_charge": 1.07, "centre's_neighbours": [{"atoms": "Ga2–As5", "group": "AsH₂, which leaves", "length_ang": 2.411, "bond_order": 1.02, "charge": -0.08}, {"atoms": "Ga2–O1", "group": "OH₂", "length_ang": 1.964, "bond_order": 0.46, "charge": -0.72, "hydrogen_bonds_accepted": 0, "angle_from_the_leaving_atom": 112}, {"atoms": "Ga2–O3", "group": "OH₂", "length_ang": 1.982, "bond_order": 0.44, "charge": -0.72, "hydrogen_bonds_accepted": 0, "angle_from_the_leaving_atom": 111}, {"atoms": "Ga2–O7", "group": "OH", "length_ang": 1.859, "bond_order": 0.67, "charge": -0.89, "hydrogen_bonds_accepted": 1, "angle_from_the_leaving_atom": 131}]}, {"point": "saddle 1", "what": "Between the two ends of its descents, Ga2–F6 forms.", "unstable_mode_per_cm": "124i", "that_mode_mostly_changes": ["Ga2–F6"], "free_energy_at_25_C_kJ_per_mol": {"ωB97M-V": 23.1, "PBE0-D3(BJ)": 22.2, "r²SCAN-D4": 12.8, "LC-ωPBE-D3(BJ)": 27.2, "ωB97M-V in C-PCM": 9.8}, "energy_without_thermal_terms_by_ωB97M-V_kJ_per_mol": -53.6, "centre": "Ga2", "centre's_charge": 1.06, "centre's_neighbours": [{"atoms": "Ga2–As5", "group": "AsH₂, which leaves", "length_ang": 2.423, "bond_order": 0.98, "charge": -0.12}, {"atoms": "Ga2–O1", "group": "OH₂", "length_ang": 1.973, "bond_order": 0.45, "charge": -0.71, "hydrogen_bonds_accepted": 0, "angle_from_the_leaving_atom": 120}, {"atoms": "Ga2–O3", "group": "OH₂", "length_ang": 1.985, "bond_order": 0.43, "charge": -0.71, "hydrogen_bonds_accepted": 0, "angle_from_the_leaving_atom": 122}, {"atoms": "Ga2–O4", "group": "OH", "length_ang": 1.903, "bond_order": 0.59, "charge": -0.89, "hydrogen_bonds_accepted": 1, "angle_from_the_leaving_atom": 112}, {"atoms": "Ga2–F6", "group": "F", "length_ang": 2.367, "bond_order": 0.21, "charge": -0.7, "hydrogen_bonds_accepted": 1, "angle_from_the_leaving_atom": 85}]}, {"point": "intermediate 1", "what": "an intermediate with the bond whole, and a new group other than water on the metal", "molecules": "AsGaH₅O₂F + 5 H₂O", "free_energy_at_25_C_kJ_per_mol": {"ωB97M-V": -31.1, "PBE0-D3(BJ)": -35.2, "r²SCAN-D4": -38.8, "LC-ωPBE-D3(BJ)": -28.2, "ωB97M-V in C-PCM": -38.1}, "energy_without_thermal_terms_by_ωB97M-V_kJ_per_mol": -103.0, "centre": "Ga2", "centre's_charge": 1.1, "centre's_neighbours": [{"atoms": "Ga2–As5", "group": "AsH₂, which leaves", "length_ang": 2.418, "bond_order": 0.99, "charge": -0.11}, {"atoms": "Ga2–O1", "group": "OH", "length_ang": 1.88, "bond_order": 0.6, "charge": -0.85, "hydrogen_bonds_accepted": 2, "angle_from_the_leaving_atom": 120}, {"atoms": "Ga2–O3", "group": "OH₂", "length_ang": 1.959, "bond_order": 0.46, "charge": -0.73, "hydrogen_bonds_accepted": 0, "angle_from_the_leaving_atom": 115}, {"atoms": "Ga2–F6", "group": "F", "length_ang": 1.863, "bond_order": 0.52, "charge": -0.61, "hydrogen_bonds_accepted": 1, "angle_from_the_leaving_atom": 115}]}, {"point": "saddle 2", "what": "Between the two ends of its descents, H24 moves from O10 to As5.", "unstable_mode_per_cm": "930i", "that_mode_mostly_changes": ["O10–H24", "As5–H24"], "free_energy_at_25_C_kJ_per_mol": {"ωB97M-V": 50.5, "PBE0-D3(BJ)": 35.4, "r²SCAN-D4": 30.9, "LC-ωPBE-D3(BJ)": 35.9, "ωB97M-V in C-PCM": 53.4}, "energy_without_thermal_terms_by_ωB97M-V_kJ_per_mol": -12.9, "centre": "Ga2", "centre's_charge": 1.19, "centre's_neighbours": [{"atoms": "Ga2–As5", "group": "AsH₃, which leaves", "length_ang": 2.435, "bond_order": 0.8, "charge": 0.15}, {"atoms": "Ga2–O3", "group": "OH", "length_ang": 1.864, "bond_order": 0.64, "charge": -0.89, "hydrogen_bonds_accepted": 1, "angle_from_the_leaving_atom": 117}, {"atoms": "Ga2–F6", "group": "F", "length_ang": 1.844, "bond_order": 0.56, "charge": -0.65, "hydrogen_bonds_accepted": 0, "angle_from_the_leaving_atom": 111}, {"atoms": "Ga2–O9", "group": "OH", "length_ang": 1.874, "bond_order": 0.6, "charge": -0.86, "hydrogen_bonds_accepted": 2, "angle_from_the_leaving_atom": 106}], "other_changing_bonds": [{"atoms": "As5–H24", "length_ang": 1.676, "bond_order": 0.65}, {"atoms": "O10–H24", "length_ang": 1.378, "bond_order": 0.28}]}, {"point": "intermediate 2", "what": "an intermediate with the bond whole, and a new group other than water on the metal", "molecules": "AsGaH₇O₃F + 4 H₂O", "free_energy_at_25_C_kJ_per_mol": {"ωB97M-V": 0.8, "PBE0-D3(BJ)": 6.3, "r²SCAN-D4": -6.7, "LC-ωPBE-D3(BJ)": -1.0, "ωB97M-V in C-PCM": 5.2}, "energy_without_thermal_terms_by_ωB97M-V_kJ_per_mol": -70.3, "centre": "Ga2", "centre's_charge": 1.27, "centre's_neighbours": [{"atoms": "Ga2–As5", "group": "AsH₃, which leaves", "length_ang": 2.786, "bond_order": 0.43, "charge": 0.29}, {"atoms": "Ga2–O1", "group": "OH", "length_ang": 1.856, "bond_order": 0.65, "charge": -0.89, "hydrogen_bonds_accepted": 1, "angle_from_the_leaving_atom": 92}, {"atoms": "Ga2–O3", "group": "OH", "length_ang": 1.868, "bond_order": 0.6, "charge": -0.85, "hydrogen_bonds_accepted": 2, "angle_from_the_leaving_atom": 89}, {"atoms": "Ga2–O4", "group": "OH₂", "length_ang": 2.041, "bond_order": 0.37, "charge": -0.71, "hydrogen_bonds_accepted": 0, "angle_from_the_leaving_atom": 176}, {"atoms": "Ga2–F6", "group": "F", "length_ang": 1.836, "bond_order": 0.55, "charge": -0.64, "hydrogen_bonds_accepted": 0, "angle_from_the_leaving_atom": 86}]}, {"point": "saddle 3", "what": "Between the two ends of its descents, Ga2–As5 breaks.", "unstable_mode_per_cm": "32i", "that_mode_mostly_changes": ["Ga2–As5"], "free_energy_at_25_C_kJ_per_mol": {"ωB97M-V": -2.3, "PBE0-D3(BJ)": 7.5, "r²SCAN-D4": -5.2, "LC-ωPBE-D3(BJ)": 0.0, "ωB97M-V in C-PCM": -2.3}, "energy_without_thermal_terms_by_ωB97M-V_kJ_per_mol": -70.1, "note": "By ωB97M-V, with the thermal terms, it lies under a neighbouring minimum, and so is no barrier from that side.", "centre": "Ga2", "centre's_charge": 1.35, "centre's_neighbours": [{"atoms": "Ga2–As5", "group": "AsH₃, which leaves", "length_ang": 3.297, "bond_order": 0.19, "charge": 0.18}, {"atoms": "Ga2–O1", "group": "OH", "length_ang": 1.851, "bond_order": 0.63, "charge": -0.87, "hydrogen_bonds_accepted": 2, "angle_from_the_leaving_atom": 80}, {"atoms": "Ga2–O3", "group": "OH", "length_ang": 1.838, "bond_order": 0.67, "charge": -0.88, "hydrogen_bonds_accepted": 1, "angle_from_the_leaving_atom": 77}, {"atoms": "Ga2–O4", "group": "OH₂", "length_ang": 1.978, "bond_order": 0.43, "charge": -0.71, "hydrogen_bonds_accepted": 0, "angle_from_the_leaving_atom": 176}, {"atoms": "Ga2–F6", "group": "F", "length_ang": 1.817, "bond_order": 0.58, "charge": -0.63, "hydrogen_bonds_accepted": 0, "angle_from_the_leaving_atom": 83}]}, {"point": "the products' complex", "molecules": "GaH₄O₃F + AsH₃ + 4 H₂O", "free_energy_at_25_C_kJ_per_mol": {"ωB97M-V": -15.0, "PBE0-D3(BJ)": -9.9, "r²SCAN-D4": -19.6, "LC-ωPBE-D3(BJ)": -16.2, "ωB97M-V in C-PCM": -12.4}, "energy_without_thermal_terms_by_ωB97M-V_kJ_per_mol": -73.6, "centre": "Ga2", "centre's_charge": 1.41, "centre's_neighbours": [{"atoms": "Ga2–As5", "group": "AsH₃, which leaves", "length_ang": 3.797, "bond_order": 0.04, "charge": 0.11}, {"atoms": "Ga2–O1", "group": "OH", "length_ang": 1.838, "bond_order": 0.67, "charge": -0.88, "hydrogen_bonds_accepted": 1}, {"atoms": "Ga2–O3", "group": "OH₂", "length_ang": 1.913, "bond_order": 0.49, "charge": -0.72, "hydrogen_bonds_accepted": 0}, {"atoms": "Ga2–O4", "group": "OH", "length_ang": 1.839, "bond_order": 0.67, "charge": -0.88, "hydrogen_bonds_accepted": 1}, {"atoms": "Ga2–F6", "group": "F", "length_ang": 1.827, "bond_order": 0.56, "charge": -0.64, "hydrogen_bonds_accepted": 0}]}], "barrier": {"at_25_C_kJ_per_mol": {"ωB97M-V": 81.5, "PBE0-D3(BJ)": 70.6, "r²SCAN-D4": 69.6, "LC-ωPBE-D3(BJ)": 64.1, "ωB97M-V in C-PCM": 91.4}, "range_over_the_methods_kJ_per_mol": 27.3, "that_range_as_percent_of_ωB97M-V's_barrier": 33, "by_ωB97M-V_it_runs": "from intermediate 1 to saddle 2", "its_parts_by_ωB97M-V_kJ_per_mol": {"energy_in_a_vacuum": 124.0, "the_continuum": -33.9, "zero_point_energy": -12.6, "thermal_enthalpy": -2.6, "minus_T_times_entropy": 6.6}, "the_same_rise_by_the_structures'_B3LYP-D4_kJ_per_mol": 71.5}, "rates": [{"celsius": 25, "barrier_by_ωB97M-V_kJ_per_mol": 81.5, "log10_of_the_rate_per_second_with_1_mol_per_L_of_etchant": {"ωB97M-V": -1.5, "PBE0-D3(BJ)": 0.4, "r²SCAN-D4": 0.6, "LC-ωPBE-D3(BJ)": 1.6, "ωB97M-V in C-PCM": -3.2}}, {"celsius": 80, "barrier_by_ωB97M-V_kJ_per_mol": 82.5, "log10_of_the_rate_per_second_with_1_mol_per_L_of_etchant": {"ωB97M-V": 0.7, "PBE0-D3(BJ)": 2.3, "r²SCAN-D4": 2.4, "LC-ωPBE-D3(BJ)": 3.2, "ωB97M-V in C-PCM": -0.8}}], "another_path": {"mechanism": "direct: no adduct of the new group was found to lie on the path", "points": ["the reactants' complex", {"point": "saddle 4", "what": "Between the two ends of its descents, H22 moves from F6 to As5.", "unstable_mode_per_cm": "592i", "that_mode_mostly_changes": ["F6–H22", "As5–H22"], "free_energy_at_25_C_kJ_per_mol": {"ωB97M-V": 55.8, "PBE0-D3(BJ)": 41.2, "r²SCAN-D4": 36.9, "LC-ωPBE-D3(BJ)": 39.2, "ωB97M-V in C-PCM": 67.0}, "energy_without_thermal_terms_by_ωB97M-V_kJ_per_mol": -5.8, "centre": "Ga2", "centre's_charge": 1.17, "centre's_neighbours": [{"atoms": "Ga2–As5", "group": "AsH₃, which leaves", "length_ang": 2.434, "bond_order": 0.8, "charge": 0.16}, {"atoms": "Ga2–O1", "group": "OH₂", "length_ang": 1.96, "bond_order": 0.44, "charge": -0.73, "hydrogen_bonds_accepted": 0, "angle_from_the_leaving_atom": 104}, {"atoms": "Ga2–O3", "group": "OH", "length_ang": 1.858, "bond_order": 0.66, "charge": -0.89, "hydrogen_bonds_accepted": 1, "angle_from_the_leaving_atom": 111}, {"atoms": "Ga2–O9", "group": "OH", "length_ang": 1.844, "bond_order": 0.71, "charge": -0.93, "hydrogen_bonds_accepted": 0, "angle_from_the_leaving_atom": 119}], "other_changing_bonds": [{"atoms": "As5–H22", "length_ang": 1.658, "bond_order": 0.68}, {"atoms": "F6–H22", "length_ang": 1.315, "bond_order": 0.26}]}, {"point": "intermediate 3", "what": "an intermediate with the bond whole, and no new group other than water on the metal", "molecules": "AsGaH₉O₄⁺ + F⁻ + 3 H₂O", "free_energy_at_25_C_kJ_per_mol": {"ωB97M-V": 22.8, "PBE0-D3(BJ)": 26.5, "r²SCAN-D4": 12.6, "LC-ωPBE-D3(BJ)": 17.7, "ωB97M-V in C-PCM": 33.5}, "energy_without_thermal_terms_by_ωB97M-V_kJ_per_mol": -40.3, "centre": "Ga2", "centre's_charge": 1.23, "centre's_neighbours": [{"atoms": "Ga2–As5", "group": "AsH₃, which leaves", "length_ang": 2.801, "bond_order": 0.42, "charge": 0.29}, {"atoms": "Ga2–O1", "group": "OH", "length_ang": 1.857, "bond_order": 0.64, "charge": -0.89, "hydrogen_bonds_accepted": 1, "angle_from_the_leaving_atom": 91}, {"atoms": "Ga2–O3", "group": "OH₂", "length_ang": 1.922, "bond_order": 0.49, "charge": -0.76, "hydrogen_bonds_accepted": 0, "angle_from_the_leaving_atom": 84}, {"atoms": "Ga2–O4", "group": "OH₂", "length_ang": 2.045, "bond_order": 0.37, "charge": -0.7, "hydrogen_bonds_accepted": 0, "angle_from_the_leaving_atom": 178}, {"atoms": "Ga2–O7", "group": "OH", "length_ang": 1.843, "bond_order": 0.71, "charge": -0.93, "hydrogen_bonds_accepted": 0, "angle_from_the_leaving_atom": 92}], "imaginary_modes_counted_as_real_per_cm": ["16i"]}, {"point": "saddle 5", "what": "Between the two ends of its descents, Ga2–F6 forms, Ga2–As5 breaks and H14 moves from F6 to O7.", "unstable_mode_per_cm": "81i", "that_mode_mostly_changes": ["Ga2–F6"], "free_energy_at_25_C_kJ_per_mol": {"ωB97M-V": 48.9, "PBE0-D3(BJ)": 49.7, "r²SCAN-D4": 39.9, "LC-ωPBE-D3(BJ)": 41.7, "ωB97M-V in C-PCM": 58.5}, "energy_without_thermal_terms_by_ωB97M-V_kJ_per_mol": -13.5, "centre": "Ga2", "centre's_charge": 1.19, "centre's_neighbours": [{"atoms": "Ga2–As5", "group": "AsH₃, which leaves", "length_ang": 2.57, "bond_order": 0.59, "charge": 0.36}, {"atoms": "Ga2–O1", "group": "OH", "length_ang": 1.86, "bond_order": 0.64, "charge": -0.88, "hydrogen_bonds_accepted": 1, "angle_from_the_leaving_atom": 100}, {"atoms": "Ga2–O3", "group": "OH", "length_ang": 1.859, "bond_order": 0.62, "charge": -0.88, "hydrogen_bonds_accepted": 1, "angle_from_the_leaving_atom": 101}, {"atoms": "Ga2–O4", "group": "OH", "length_ang": 1.847, "bond_order": 0.69, "charge": -0.94, "hydrogen_bonds_accepted": 0, "angle_from_the_leaving_atom": 96}, {"atoms": "Ga2–F6", "group": "FH", "length_ang": 2.542, "bond_order": 0.14, "charge": -0.56, "hydrogen_bonds_accepted": 0, "angle_from_the_leaving_atom": 173}], "other_changing_bonds": [{"atoms": "F6–H14", "length_ang": 1.062, "bond_order": 0.49}, {"atoms": "O7–H14", "length_ang": 1.316, "bond_order": 0.33}]}, "the products' complex"], "barrier_at_25_C_kJ_per_mol": {"ωB97M-V": 86.8, "PBE0-D3(BJ)": 84.9, "r²SCAN-D4": 78.7, "LC-ωPBE-D3(BJ)": 69.9, "ωB97M-V in C-PCM": 105.1}}, "net_reaction": {"about": "That bond's reaction with the neutral reagent, between separate molecules in the continuum with no explicit water, each at 1 mol/L but for water, which is pure. Against eight measured equilibria, ωB97M-V's net reactions are 28 kJ/mol (109%) too favourable for the four in which HF replaces a borate's OH, and 6 (47%) off on average for the rest. Against the NBS tables (Wagman et al., J. Phys. Chem. Ref. Data 11, Suppl. 2, 1982), ωB97M-V in SMD hydrates a lone HF 14 kJ/mol (43%) too weakly, and a water 4 kJ/mol (16%) too strongly, which by itself makes the side with HF too high.", "smiles": "F + [OH][Ga]([OH])(<-[OH2])[AsH2] >> [AsH3] + [OH][Ga]([OH])(<-[OH2])[F]", "free_energy_at_25_C_kJ_per_mol": {"ωB97M-V": -44.9, "PBE0-D3(BJ)": -34.4, "r²SCAN-D4": -46.0, "LC-ωPBE-D3(BJ)": -45.8, "CCSD(T)": -40.4, "ωB97M-V in C-PCM": -43.2}, "energy_without_thermal_terms_by_ωB97M-V_kJ_per_mol": -36.1}, "other_saddles_or_held_points": {"about": "These are the structures' own B3LYP-D4 energies, with no thermal terms, above the reactants' complex. None is on the paths above.", "list": [{"between": ["intermediate 3", "intermediate 2"], "is_a_saddle": true, "energy_kJ_per_mol": 75.7, "changing_bonds_ang": ["Ga–F 2.50"]}]}, "starts_in_the_search": 9433, "series": ["Ga(OH)₂(H₂O) bound to an element of group V, in which what changes is the group that leaves", "M(OH)₂(H₂O)–AsH₂, in which what changes is the element M", "Ga(OH)₂(H₂O)–AsH₂ with each etchant"], "structures_ang": {"the separate cluster": ["O 1.204 1.830 0.206", "Ga 0.105 0.478 -0.433", "O -0.895 -0.061 1.330", "O -1.271 1.436 -1.225", "As 0.986 -1.588 -1.354", "H 2.050 1.479 0.519", "H -0.441 -0.756 1.840", "H -1.039 0.674 1.952", "H -1.886 0.853 -1.692", "H 1.527 -2.030 0.004", "H -0.340 -2.316 -1.146"], "the reactants' complex": ["O 0.045 1.342 0.901", "Ga 1.580 0.174 0.531", "O 0.700 -1.029 -0.775", "O -3.047 0.031 -1.275", "As 3.409 1.382 -0.474", "F -0.691 0.169 -2.409", "O 1.510 -0.898 2.048", "O -2.086 -0.116 1.283", "O -0.392 2.546 -1.394", "O -0.548 -2.439 1.256", "H -0.147 1.896 0.078", "H 0.140 -1.685 -0.298", "H -2.181 0.048 -1.765", "H -3.500 -0.769 -1.581", "H 4.376 0.222 -0.256", "H 3.779 2.041 0.852", "H -0.803 0.808 1.089", "H 2.380 -1.253 2.286", "H 0.106 -0.546 -1.479", "H -2.503 -0.093 0.384", "H -1.686 -1.012 1.343", "H -0.480 1.683 -1.886", "H 0.435 2.941 -1.711", "H -0.633 -3.369 1.516", "H 0.239 -2.072 1.736"], "saddle 1": ["O -1.068 -0.553 -0.585", "Ga -0.674 0.131 1.223", "O 1.226 -0.279 1.627", "O -0.244 1.911 0.705", "As -2.386 0.064 2.936", "F -0.370 -2.163 1.719", "O -1.074 -3.201 -0.471", "O 3.022 0.298 -0.178", "O 1.490 2.271 -1.200", "O 0.270 0.359 -2.656", "H -0.553 -0.188 -1.374", "H 1.123 -1.254 1.730", "H 1.709 3.201 -1.352", "H -0.810 -2.953 0.469", "H -3.121 1.283 2.381", "H -3.247 -0.912 2.140", "H 3.110 -0.393 -0.852", "H 0.805 2.235 -0.456", "H -1.119 -1.550 -0.677", "H -0.326 0.702 -3.339", "H 2.585 1.060 -0.638", "H -1.964 -3.580 -0.404", "H -1.044 2.451 0.630", "H 0.738 1.151 -2.290", "H 1.921 -0.093 0.911"], "intermediate 1": ["O -1.624 -0.096 -0.479", "Ga -0.254 -1.380 -0.586", "O 1.289 -0.281 -0.089", "O 1.681 1.536 -1.944", "As 0.010 -2.695 -2.597", "F -0.391 -2.355 0.995", "O 0.935 0.893 2.201", "O -1.616 1.670 1.561", "O 0.434 -1.535 3.419", "O -0.989 1.952 -2.147", "H -2.487 -0.458 -0.730", "H 1.508 0.407 -0.794", "H 0.724 1.754 -2.100", "H 1.995 1.145 -2.774", "H 1.440 -3.080 -2.226", "H 0.465 -1.464 -3.377", "H 0.017 1.241 2.072", "H 0.814 0.086 2.757", "H 0.153 -1.917 2.556", "H -1.696 0.996 0.833", "H -2.273 1.408 2.223", "H 1.185 0.212 0.799", "H 1.222 -2.038 3.674", "H -1.279 1.225 -1.534", "H -1.264 2.773 -1.714"], "saddle 2": ["O 0.906 2.966 -0.606", "Ga -0.462 -1.932 0.343", "O -0.064 -2.194 2.145", "O -2.095 0.595 -2.137", "As 1.356 -1.229 -1.117", "F -1.244 -3.477 -0.291", "O 1.144 0.066 3.012", "O -0.424 1.615 1.313", "O -1.745 -0.569 0.264", "O 0.470 1.257 -2.626", "H 1.844 2.991 -0.362", "H 0.516 -2.960 2.277", "H -2.451 -0.063 -2.752", "H -0.504 1.053 -2.526", "H 1.781 -2.412 -1.941", "H 2.574 -1.032 -0.259", "H 0.164 1.151 1.954", "H 0.928 0.190 3.949", "H 0.720 -0.798 2.758", "H 0.456 2.470 0.133", "H -0.953 0.881 0.914", "H -2.545 -0.769 0.772", "H -2.017 0.124 -1.263", "H 0.989 0.129 -2.028", "H 0.657 1.948 -1.927"], "intermediate 2": ["O -0.854 -1.957 0.309", "Ga -1.393 -0.182 0.387", "O -0.172 1.229 0.310", "O -1.677 -0.117 -1.634", "As -1.159 -0.154 3.163", "F -3.171 0.190 0.653", "O 1.080 2.203 -1.885", "O 2.358 0.239 0.751", "O 0.594 -0.336 -2.875", "O 1.619 -1.914 -0.876", "H -0.757 -2.343 1.192", "H -0.300 1.849 1.044", "H -0.822 -0.240 -2.174", "H -2.304 -0.787 -1.953", "H -1.353 1.161 3.883", "H -2.071 -0.996 4.025", "H 0.729 -2.028 -0.454", "H 0.526 2.856 -2.338", "H 0.153 -0.546 3.803", "H 1.459 0.634 0.618", "H 2.968 0.866 0.335", "H 1.057 -0.928 -2.228", "H 0.895 0.575 -2.645", "H 0.565 1.935 -1.081", "H 2.030 -1.209 -0.327"], "saddle 3": ["O -1.220 -0.678 0.282", "Ga -0.706 1.070 -0.048", "O 1.008 1.676 0.225", "O -0.831 0.953 -2.019", "As -0.411 1.023 3.235", "F -1.996 2.303 0.292", "O -2.715 -0.977 -2.009", "O 2.575 -0.294 1.241", "O 1.341 -0.328 -2.681", "O 1.138 -1.936 -0.498", "H -1.437 -0.832 1.213", "H 1.405 1.986 -0.603", "H 0.006 0.502 -2.376", "H -1.572 0.320 -2.233", "H 0.134 2.243 3.964", "H -1.438 0.695 4.311", "H 1.737 -1.475 0.135", "H -2.487 -1.764 -2.528", "H 0.642 0.077 3.794", "H 2.027 0.465 0.908", "H 2.270 -0.432 2.151", "H 1.326 -0.984 -1.932", "H 1.285 -0.856 -3.492", "H -2.324 -1.129 -1.117", "H 0.245 -1.630 -0.215"], "the products' complex": ["O -0.623 -1.876 0.097", "Ga 0.188 -0.228 0.181", "O 0.490 0.246 -1.648", "O 1.838 -0.051 0.973", "As 0.129 -1.495 3.760", "F -0.976 1.023 0.829", "O -2.827 -1.776 -1.445", "O 2.853 2.405 0.551", "O -1.638 -0.006 -3.103", "O 1.693 2.530 -1.887", "H -0.732 -2.270 0.976", "H 0.924 1.157 -1.784", "H 1.796 -0.337 1.902", "H 2.486 1.511 0.793", "H -1.236 -0.830 3.635", "H -0.373 -2.825 3.206", "H 1.071 3.273 -1.924", "H -3.551 -1.377 -0.940", "H -0.103 -1.909 5.209", "H 2.129 2.594 -0.994", "H 2.473 3.020 1.196", "H -2.151 -0.666 -2.563", "H -1.469 -0.441 -3.953", "H -2.067 -1.844 -0.806", "H -0.321 0.170 -2.259"], "saddle 4": ["O 0.431 -1.494 0.780", "Ga 0.768 0.163 1.773", "O 2.517 0.631 1.357", "O 2.750 0.997 -1.295", "As -0.813 1.760 0.838", "F -2.857 0.284 -0.716", "O 1.079 -1.145 -1.702", "O -2.171 -1.896 0.668", "O 0.506 -0.445 3.495", "O -1.334 -0.420 -2.788", "H 0.708 -1.398 -0.200", "H 3.161 0.002 1.717", "H 2.345 1.855 -1.488", "H 2.707 0.907 -0.303", "H -1.345 2.624 1.946", "H -0.040 2.764 0.031", "H -2.426 -2.692 0.177", "H 1.660 -0.346 -1.661", "H 0.237 -0.844 -2.127", "H -0.554 -1.710 0.756", "H -2.497 -1.135 0.126", "H -2.016 1.041 -0.048", "H 0.407 0.288 4.120", "H -1.295 0.328 -3.402", "H -1.927 -0.122 -2.054"], "intermediate 3": ["O 0.969 1.969 0.059", "Ga -0.682 1.119 0.024", "O -0.664 -0.761 0.424", "O -0.445 0.827 -1.986", "As -0.950 1.429 2.795", "F 1.208 -1.534 1.648", "O -2.326 1.892 -0.287", "O 2.727 -0.153 -0.059", "O 1.480 -0.896 -2.379", "O -0.626 -2.599 -1.622", "H 1.131 2.408 0.907", "H -0.723 -1.363 -0.358", "H 0.311 0.188 -2.210", "H -1.238 0.482 -2.428", "H 0.197 1.043 3.700", "H -1.223 2.793 3.388", "H -0.591 -3.512 -1.292", "H 0.208 -1.124 1.025", "H -2.044 0.673 3.515", "H 2.194 0.679 -0.021", "H 2.278 -0.726 0.610", "H 2.005 -0.708 -1.557", "H 0.917 -1.665 -2.153", "H -2.774 2.132 0.537", "H -1.339 -2.595 -2.280"], "saddle 5": ["O -0.861 -0.093 -1.448", "Ga -1.082 -1.271 -0.025", "O -0.287 -0.663 1.542", "O -1.222 -3.088 -0.325", "As -3.564 -0.880 0.518", "F 1.281 -1.907 -0.710", "O 2.736 -0.030 -0.575", "O 1.103 3.215 0.392", "O 1.104 1.613 -1.932", "O 1.845 0.880 1.787", "H -1.706 0.322 -1.676", "H -0.381 -1.312 2.256", "H -0.354 -3.436 -0.579", "H 1.949 -1.083 -0.652", "H -4.583 -1.245 -0.525", "H -4.116 -1.599 1.717", "H 1.040 0.283 1.769", "H 2.574 0.321 0.341", "H -3.968 0.534 0.826", "H 1.373 2.485 0.988", "H 1.080 2.784 -0.489", "H 0.334 0.984 -1.805", "H 1.153 1.805 -2.880", "H 2.283 0.630 -1.166", "H 2.268 0.751 2.649"]}, "run_times": ["search by a learned potential (OrbMol-v2) plus a model of solvation (25 atoms): 628 s on 32 vCPUs (AMD EPYC).", "convergence of saddles, with the descents to their ends, by B3LYP-D4 in C-PCM water, in PySCF, 7 runs (25 atoms): 458 to 1,692 s each on 8 vCPUs (AMD EPYC, Intel Xeon).", "relaxation of the lowest candidates by B3LYP-D4 in C-PCM water, in PySCF, 6 runs (25 atoms): 186 to 695 s each on 8 vCPUs (AMD EPYC, Intel Xeon).", "search by a learned potential (OrbMol-v2) plus a model of solvation, 5 runs (11 to 25 atoms): 94 to 1,828 s each on 16 vCPUs (AMD EPYC, Intel Xeon).", "vibrations by B3LYP-D4 in C-PCM water, in PySCF, 12 runs (25 atoms): 730 to 1,221 s each on 16 vCPUs (AMD EPYC, Intel Xeon).", "def2-TZVPD single points in PySCF, in four functionals in SMD water, and in ωB97M-V also in C-PCM and a vacuum, 18 runs (2 to 25 atoms): 11 to 1,206 s each on 4 vCPUs (AMD EPYC, Intel Xeon).", "relaxation of the lowest candidates by B3LYP-D4 in C-PCM water, in PySCF, 6 runs (2 to 14 atoms): 12 to 180 s each on 4 vCPUs (AMD EPYC).", "vibrations by B3LYP-D4 in C-PCM water, in PySCF, 6 runs (2 to 14 atoms): 7 to 272 s each on 4 vCPUs (AMD EPYC).", "search by a learned potential (OrbMol-v2) plus a model of solvation, 3 runs (2 to 9 atoms): 11 to 130 s each on 4 vCPUs (AMD EPYC)."]}